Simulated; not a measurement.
{"formula": "HfCoZn", "space_group": "P-62m", "property": "magnetic ground state among collinear orders", "method": {"name": "r²SCAN", "program": "dft", "known_error": "On metals of V to Ni other than oxides and halides in our tests, it told rightly whether a magnet has a net moment or is an antiferromagnet in 82 of 96, made strong magnets' net moments 14% too large on average, and gave moments to 13 of 22 that have no magnetic order. Its competing phases and elements may have used any of our builds. Put on one zero, their energies agreed within 0.13 meV per atom in nine of ten, but about one magnetic run in fifty ended in another state."}, "notes": ["The moments are spins alone, and a site's is that within a sphere whose radius is about 0.4 of its atom's shortest bond.", "A label such as Co1 counts that element's sites, in the structure's order.", "The values with spin–orbit coupling rest on a further run, with no atom moved and the spins started along c. All the others leave it out.", "The polarisation is averaged over about 0.1 eV.", "Moments that are too large can reverse the polarisation's sign, as they do in iron.", "r²SCAN puts the magnetic metals Cr, Fe and Co too low in energy beside many of their compounds, so one that has been made can seem unstable, most of all where that element is among its competing phases.", "In our tests r²SCAN made most magnetic metals' net moments too large, a few by over half. A weak moment can be several times too large, and even a large one may not be real."], "caution": "Some of these results are doubtful; see the notes after them.", "structure": {"cell": {"a": 6.9, "c": 3.271}, "sites": [["Hf", "3f", 0.3997, 0, 0], ["Co", "1a", 0, 0, 0], ["Co", "2d", "1/3", "2/3", 0.5], ["Zn", "3g", 0.7369, 0, 0.5]], "relaxed_in": "r²SCAN", "starting_structure": "a calculated one from the Open Quantum Materials Database"}, "values": {"magnetic_order": "ferrimagnetic", "kind_of_order_is_decided_in_this_method": false, "net_moment_μB_per_formula_unit": 0.18, "magnetisation_T": 0.047, "site_moments_μB": {"Co1": 0.83, "Co2": [0.97, -1.02]}, "spin_polarisation_at_fermi_level_percent": 3, "with_spin_orbit": {"sizes_of_spin_moments_μB": {"Co": {"from": 0.83, "to": 1.01}}, "net_spin_moment_μB_per_formula_unit": 0.17}, "without_it_on_the_same_k_points": {"sizes_of_spin_moments_μB": {"Co": {"from": 0.83, "to": 1.02}}, "net_spin_moment_μB_per_formula_unit": 0.17}, "list_of_orders": [{"order": "the ground state's order (spins opposed in none of the Co1–Co1 pairs at 3.27 Å, all of the Co2–Co2 pairs at 3.98 Å, half of the Co1–Co2 pairs at 4.30 Å and none of the Co1–Co1 pairs at 6.88 Å)", "energy_meV_per_magnetic_atom": -31}, {"order": "spins opposed in none of the Co1–Co1 pairs at 3.27 Å, 2/3 of the Co2–Co2 pairs at 3.98 Å, 2/3 of the Co1–Co2 pairs at 4.30 Å and 2/3 of the Co1–Co1 pairs at 6.88 Å", "energy_meV_per_magnetic_atom": -26}, {"order": "spins opposed in none of the Co1–Co1 pairs at 3.27 Å, 2/3 of the Co2–Co2 pairs at 3.98 Å, 1/3 of the Co1–Co2 pairs at 4.30 Å and 2/3 of the Co1–Co1 pairs at 6.88 Å", "energy_meV_per_magnetic_atom": -16.4}, {"order": "parallel spins (0.6 μB on Co)", "energy_meV_per_magnetic_atom": 0}, {"order": "spins opposed in all of the Co1–Co1 pairs at 3.27 Å and 2/3 at 6.88 Å (1.1 μB on only 1/3 of the Co)", "energy_meV_per_magnetic_atom": 15.3}]}, "ground_state": {"method": "r²SCAN", "program": "dft", "energy_above_hull_meV_per_atom": 59}, "notes_on_the_results": {"notes": ["By their coarse meshes of k-points, the list's energies can be several meV off.", "The crystal lies 59 meV per atom above another structure of this formula, one from Alexandria in space group Cmcm.", "The magnetic order is undecided, since most of the net moment is that of Co spins, alone or in chains or layers, on which the other spins' couplings largely cancel, and no order was obtained that differs only in that these alternate. The values are for the one that ends lowest. Spins are parallel out to 3.27 Å, and opposed in all of the Co2–Co2 pairs at 3.98 Å and in half of the Co1–Co2 pairs at 4.31 Å.", "This is the lowest state found from ten collinear starts. The list's distances and energies, per Co, are from rougher runs with fewer k-points, on the structure relaxed from parallel spins. With the two compared states relaxed and with the full k-points, this state lies 33 meV per Co below parallel spins. The list leaves out further states, from −10.7 up."]}}